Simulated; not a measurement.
{"material": "amorphous Ga₀.₈Sc₀.₂O₁.₀₉N₀.₂₇ on GaN", "family": "amorphous insulators on GaN and silicon carbide", "design": {"channel": "GaN", "host": "Ga", "guest": "Sc", "share": 0.2, "nitrogen": 0.2}, "what": "one cell of amorphous Ga₀.₈Sc₀.₂O₁.₀₉N₀.₂₇", "formula": "Ga42Sc10N14O57", "method": "Quenched from the melt with the learned potential PET-MAD, which also gave the vibrations, and relaxed with its cell in r²SCAN (our DFT code). The gap with vibrations is from one snapshot, so its difference from the gap at rest is noisy. A gap is at Γ. It passes over one filled level for every 20 anions, and up to as many empty ones that are spread over fewer than ten atoms. The optical permittivity is from r²SCAN in VASP.", "check_against_measurements": {"summary": "Barriers for holes were compared with 18 photoemission values from three groups, mostly of simple oxides on GaN. A change of insulator within one group's values was 0.63 eV off, against 1.03 eV for predicting no change, but among the metal oxides alone it was hardly better than predicting no change. Barriers for electrons failed the same check (1.6 eV off, no better than no change), and oxynitrides, the interface's own dipole and the other properties are unchecked.", "properties": {"barrier for holes": {"bar": "missed, with an error in a change of 0.63 eV, where 0.5 was allowed and predicting no change gives 1.03", "least_change_taken_as_resolved": "0.65 eV"}}, "failed": {"barrier for electrons": "an error in a change of 1.63 eV, against a bar of 0.50 and 1.60 for predicting no change"}}, "known_limit": "Against 12 measured cases on GaN and SiC, ten of this method's conduction edges were within about 0.8 eV, as often high as low. MgO's was about 3 eV too low, and that of an oxide of Al and Ti 1.5 eV too high. So a change in the barrier for electrons between insulators was no better than predicting none.", "caveats": ["By our own rule, a cell is partly crystallised if its cations' strongest Bragg peak is over half a perfect crystal's. Glassy ones have 0.15 to 0.4 of it, and some lie between.", "The hybrid's gaps of these glasses can miss those of real films by about 2 eV either way. Silica's is 9.9 eV against a measured 8.9 (Afanas'ev and Stesmans, 2000), and MgO's barriers on GaN are 2.3 eV for holes and 0.1 for electrons, against a measured 1.2 and 2.8 (Supardan and colleagues, 2019)."], "quench_ps": 14.4, "partly_crystallised": false, "density_g_cm3": 4.847, "optical_permittivity_zz": 3.969, "gap_ev": {"r2scan": 2.24, "hse06": 3.209, "dielectric_dependent_pbe0": 3.955, "dielectric_dependent_pbe0_with_vibrations": 3.882}, "cations": {"Ga": {"anions_around": 4.119, "median_bond_angstrom": 1.887}, "Sc": {"anions_around": 5.7, "median_bond_angstrom": 2.123}}, "largest_force_left_ev_angstrom": 0.045, "structure_from_learned_potential": {"lattice_angstrom": [[11.537, 0.0, 0.0], [0.0, 11.537, 0.0], [0.0, 0.0, 11.537]], "sites_fractional": [["Ga", 0.1662, 0.6372, 0.3154], ["Ga", 0.6097, 0.9978, 0.9957], ["O", 0.9895, 0.7068, 0.9809], ["Ga", 0.7156, 0.0526, 0.7469], ["N", 0.9422, 0.35, 0.4331], ["O", 0.3927, 0.3081, 0.3828], ["O", 0.6019, 0.6517, 0.2236], ["Ga", 0.3393, 0.6717, 0.8818], ["Ga", 0.3894, 0.8572, 0.0832], ["O", 0.0809, 0.6486, 0.7526], ["Ga", 0.983, 0.5945, 0.8655], ["O", 0.4432, 0.0183, 0.618], ["Ga", 0.307, 0.027, 0.5304], ["N", 0.305, 0.7834, 0.7609], ["N", 0.6166, 0.1862, 0.7462], ["N", 0.9771, 0.2082, 0.9839], ["Ga", 0.5498, 0.964, 0.2689], ["Sc", 0.3342, 0.4872, 0.4447], ["N", 0.5964, 0.5078, 0.0337], ["Ga", 0.1069, 0.5619, 0.6182], ["O", 0.5509, 0.4275, 0.6618], ["O", 0.032, 0.1635, 0.294], ["O", 0.8312, 0.3096, 0.1831], ["O", 0.0447, 0.2814, 0.6942], ["Sc", 0.6913, 0.7619, 0.8043], ["Ga", 0.454, 0.4398, 0.9925], ["O", 0.7787, 0.1334, 0.3082], ["O", 0.6953, 0.7526, 0.992], ["Ga", 0.294, 0.9034, 0.2887], ["O", 0.4638, 0.9413, 0.9704], ["O", 0.5557, 0.8032, 0.7039], ["Ga", 0.8527, 0.7189, 0.3636], ["Ga", 0.3274, 0.197, 0.921], ["Sc", 0.4464, 0.9182, 0.7863], ["O", 0.083, 0.9124, 0.8702], ["Ga", 0.1951, 0.2672, 0.6134], ["O", 0.0994, 0.3654, 0.1104], ["O", 0.204, 0.1189, 0.9858], ["Ga", 0.0519, 0.2748, 0.8543], ["Ga", 0.8111, 0.5272, 0.6743], ["O", 0.5285, 0.7196, 0.4741], ["O", 0.24, 0.8155, 0.0055], ["O", 0.7344, 0.9824, 0.6088], ["Ga", 0.7819, 0.8491, 0.1007], ["O", 0.8623, 0.0721, 0.8088], ["Ga", 0.7387, 0.5009, 0.9552], ["O", 0.0112, 0.9475, 0.3997], ["Ga", 0.125, 0.8298, 0.4762], ["O", 0.6429, 0.9447, 0.8433], ["O", 0.0563, 0.987, 0.1258], ["N", 0.1794, 0.1295, 0.5344], ["O", 0.4075, 0.5296, 0.8581], ["Sc", 0.6333, 0.8464, 0.5369], ["Ga", 0.6514, 0.3081, 0.6434], ["O", 0.006, 0.639, 0.3797], ["Ga", 0.8968, 0.8439, 0.6014], ["O", 0.2885, 0.9756, 0.143], ["O", 0.3715, 0.0814, 0.8178], ["O", 0.5188, 0.1221, 0.2357], ["Ga", 0.1376, 0.8138, 0.7496], ["Ga", 0.0259, 0.8892, 0.2492], ["Ga", 0.9253, 0.2885, 0.5808], ["O", 0.3962, 0.5813, 0.6076], ["Ga", 0.9302, 0.5046, 0.4225], ["O", 0.8499, 0.8223, 0.7617], ["Ga", 0.4811, 0.6996, 0.3209], ["Ga", 0.5494, 0.3396, 0.3972], ["O", 0.6209, 0.9658, 0.4085], ["O", 0.2136, 0.4336, 0.6033], ["Sc", 0.6765, 0.2018, 0.1877], ["O", 0.6144, 0.3507, 0.2533], ["N", 0.8361, 0.5293, 0.0884], ["O", 0.0234, 0.4432, 0.9061], ["O", 0.7998, 0.3667, 0.6551], ["N", 0.7968, 0.7891, 0.4928], ["O", 0.1902, 0.4688, 0.3381], ["N", 0.4427, 0.8414, 0.2447], ["O", 0.096, 0.6177, 0.1635], ["O", 0.2058, 0.5931, 0.9388], ["O", 0.2874, 0.8644, 0.5172], ["Sc", 0.1023, 0.1659, 0.13], ["Ga", 0.9339, 0.6475, 0.1292], ["O", 0.2582, 0.228, 0.2031], ["Sc", 0.9257, 0.3712, 0.0544], ["Ga", 0.1429, 0.6988, 0.0372], ["Ga", 0.0462, 0.0964, 0.4463], ["O", 0.5232, 0.4911, 0.4356], ["O", 0.9027, 0.1384, 0.5226], ["Sc", 0.3873, 0.4321, 0.7194], ["Ga", 0.173, 0.9641, 0.0141], ["O", 0.3402, 0.0366, 0.3714], ["O", 0.8237, 0.5796, 0.8293], ["O", 0.3558, 0.2689, 0.6587], ["O", 0.7552, 0.3485, 0.9149], ["O", 0.6864, 0.6221, 0.6546], ["O", 0.2138, 0.3185, 0.8711], ["O", 0.3162, 0.4428, 0.0843], ["O", 0.8525, 0.9526, 0.9996], ["O", 0.9489, 0.5378, 0.59], ["Ga", 0.2288, 0.3846, 0.211], ["Ga", 0.4569, 0.1544, 0.7044], ["O", 0.7955, 0.5634, 0.3499], ["N", 0.0543, 0.8596, 0.6182], ["Ga", 0.3281, 0.7294, 0.6018], ["N", 0.8892, 0.7865, 0.2113], ["Ga", 0.9255, 0.9262, 0.8585], ["O", 0.4343, 0.7136, 0.0104], ["Ga", 0.5578, 0.5792, 0.5672], ["Ga", 0.6198, 0.2545, 0.9052], ["Ga", 0.3744, 0.172, 0.2931], ["Ga", 0.1852, 0.4379, 0.9805], ["N", 0.1623, 0.8071, 0.3118], ["N", 0.6838, 0.1431, 0.01], ["O", 0.6359, 0.2437, 0.4948], ["O", 0.6556, 0.9386, 0.1433], ["O", 0.3421, 0.6204, 0.3326], ["Ga", 0.8427, 0.1213, 0.9668], ["N", 0.4605, 0.2944, 0.921], ["Sc", 0.7324, 0.0904, 0.4668], ["O", 0.1942, 0.6583, 0.524], ["Ga", 0.5766, 0.6657, 0.0641], ["Ga", 0.8976, 0.2484, 0.3173], ["Sc", 0.7018, 0.4985, 0.2138]]}, "structure_after_r2scan": {"lattice_angstrom": [[11.291, -0.038, -0.143], [-0.038, 11.714, -0.059], [-0.143, -0.059, 11.621]], "sites_fractional": [["Ga", 0.1674, 0.6396, 0.3164], ["Ga", 0.6095, 0.9965, 0.9926], ["O", 0.9893, 0.7023, 0.9815], ["Ga", 0.7111, 0.0547, 0.7454], ["N", 0.9385, 0.3536, 0.4336], ["O", 0.3917, 0.3041, 0.3875], ["O", 0.602, 0.6505, 0.2209], ["Ga", 0.338, 0.6658, 0.8807], ["Ga", 0.3888, 0.8547, 0.0816], ["O", 0.0804, 0.6466, 0.7521], ["Ga", 0.9883, 0.5904, 0.8671], ["O", 0.4457, 0.024, 0.6219], ["Ga", 0.309, 0.029, 0.5302], ["N", 0.3066, 0.7785, 0.7636], ["N", 0.6184, 0.1911, 0.751], ["N", 0.9762, 0.2068, 0.9845], ["Ga", 0.5533, 0.9635, 0.2622], ["Sc", 0.3328, 0.4911, 0.4444], ["N", 0.5961, 0.5088, 0.0328], ["Ga", 0.1092, 0.5649, 0.6164], ["O", 0.5574, 0.4313, 0.6636], ["O", 0.0318, 0.1673, 0.294], ["O", 0.8266, 0.3133, 0.1836], ["O", 0.0467, 0.2823, 0.6957], ["Sc", 0.6884, 0.7599, 0.798], ["Ga", 0.4523, 0.4355, 0.9956], ["O", 0.7743, 0.1394, 0.3083], ["O", 0.6933, 0.7491, 0.9856], ["Ga", 0.2951, 0.9049, 0.2864], ["O", 0.4619, 0.9343, 0.9678], ["O", 0.5508, 0.8033, 0.6971], ["Ga", 0.8496, 0.7181, 0.3588], ["Ga", 0.3272, 0.1942, 0.927], ["Sc", 0.4456, 0.9196, 0.7859], ["O", 0.083, 0.9093, 0.8683], ["Ga", 0.197, 0.2689, 0.6178], ["O", 0.0964, 0.3651, 0.1117], ["O", 0.2025, 0.1144, 0.9878], ["Ga", 0.049, 0.2724, 0.8557], ["Ga", 0.8124, 0.5267, 0.6752], ["O", 0.5314, 0.7204, 0.4689], ["O", 0.2359, 0.8155, 0.0089], ["O", 0.726, 0.9898, 0.6063], ["Ga", 0.783, 0.8447, 0.0944], ["O", 0.8622, 0.0687, 0.8094], ["Ga", 0.7391, 0.5046, 0.9548], ["O", 0.0166, 0.9515, 0.3986], ["Ga", 0.129, 0.8337, 0.4749], ["O", 0.638, 0.9467, 0.839], ["O", 0.054, 0.9884, 0.129], ["N", 0.1818, 0.1322, 0.5375], ["O", 0.4044, 0.5232, 0.8588], ["Sc", 0.632, 0.8529, 0.5318], ["Ga", 0.6522, 0.3087, 0.6472], ["O", 0.0056, 0.6374, 0.3763], ["Ga", 0.8995, 0.8351, 0.5978], ["O", 0.2913, 0.9759, 0.143], ["O", 0.3728, 0.0822, 0.8218], ["O", 0.5172, 0.1189, 0.2344], ["Ga", 0.1384, 0.8101, 0.7513], ["Ga", 0.0255, 0.8898, 0.2493], ["Ga", 0.9261, 0.2912, 0.5788], ["O", 0.4024, 0.5865, 0.607], ["Ga", 0.9278, 0.5061, 0.4218], ["O", 0.8458, 0.8221, 0.7537], ["Ga", 0.482, 0.7012, 0.3162], ["Ga", 0.5506, 0.3408, 0.3988], ["O", 0.62, 0.9682, 0.4044], ["O", 0.2159, 0.4363, 0.604], ["Sc", 0.6707, 0.2044, 0.186], ["O", 0.6085, 0.3512, 0.254], ["N", 0.8374, 0.529, 0.0902], ["O", 0.0206, 0.4397, 0.907], ["O", 0.8044, 0.368, 0.659], ["N", 0.7955, 0.7925, 0.4854], ["O", 0.1897, 0.4681, 0.338], ["N", 0.4437, 0.8406, 0.2422], ["O", 0.1006, 0.6182, 0.1645], ["O", 0.2027, 0.5893, 0.9395], ["O", 0.2928, 0.8668, 0.5224], ["Sc", 0.1015, 0.1668, 0.1296], ["Ga", 0.9361, 0.6467, 0.1298], ["O", 0.2603, 0.2305, 0.2011], ["Sc", 0.9167, 0.3678, 0.051], ["Ga", 0.1461, 0.6953, 0.0392], ["Ga", 0.047, 0.1001, 0.4445], ["O", 0.5236, 0.4903, 0.4364], ["O", 0.9036, 0.1424, 0.5213], ["Sc", 0.3906, 0.4406, 0.712], ["Ga", 0.1702, 0.9629, 0.0178], ["O", 0.3363, 0.0373, 0.372], ["O", 0.824, 0.5768, 0.83], ["O", 0.3569, 0.2739, 0.6701], ["O", 0.7583, 0.3508, 0.9262], ["O", 0.6909, 0.6268, 0.6528], ["O", 0.2121, 0.3135, 0.8803], ["O", 0.3162, 0.4456, 0.0883], ["O", 0.852, 0.9457, 0.9936], ["O", 0.9472, 0.5421, 0.5866], ["Ga", 0.2294, 0.3848, 0.2121], ["Ga", 0.4556, 0.1568, 0.7111], ["O", 0.7903, 0.5644, 0.3497], ["N", 0.0585, 0.8533, 0.6164], ["Ga", 0.3332, 0.7324, 0.6047], ["N", 0.889, 0.7848, 0.2089], ["Ga", 0.9235, 0.9243, 0.8525], ["O", 0.4301, 0.7101, 0.0115], ["Ga", 0.5626, 0.5852, 0.5606], ["Ga", 0.6236, 0.2533, 0.9108], ["Ga", 0.3735, 0.1706, 0.2956], ["Ga", 0.1824, 0.4352, 0.9838], ["N", 0.1636, 0.8077, 0.3128], ["N", 0.6867, 0.1387, 0.0111], ["O", 0.6376, 0.2467, 0.4978], ["O", 0.6567, 0.9349, 0.1382], ["O", 0.3419, 0.6207, 0.3309], ["Ga", 0.8456, 0.1123, 0.9683], ["N", 0.4645, 0.2864, 0.9428], ["Sc", 0.7306, 0.0946, 0.4663], ["O", 0.1984, 0.657, 0.5227], ["Ga", 0.5761, 0.6638, 0.0624], ["Ga", 0.8969, 0.2525, 0.3162], ["Sc", 0.6997, 0.4953, 0.2109]]}, "run_times": ["r²SCAN and HSE06 on the channel's crystal in our DFT code (4 atoms): 11 s on 16 vCPUs (Intel Xeon).", "melt, quench and vibrations of the glass with PET-MAD, 6 runs (123 atoms): 2,432 to 2,554 s each on 4 vCPUs (AMD EPYC).", "r²SCAN relaxation of the glass in our DFT code, 6 runs (123 atoms): 121 to 533 s each on 16 vCPUs (AMD EPYC, Intel Xeon).", "levels of the glass in our DFT code, once with HSE06 and twice with dielectric-dependent PBE0, 6 runs (123 atoms): 465 to 998 s each on 16 vCPUs (AMD EPYC, Intel Xeon).", "melt and quench of the insulator on the channel with PET-MAD, 10 runs (306 atoms): 738 to 1,969 s each on 16 vCPUs (AMD EPYC, Intel Xeon).", "r²SCAN relaxation of the stack in our DFT code, 10 runs (396 atoms): 461 to 1,216 s each on 16 vCPUs (AMD EPYC, Intel Xeon)."]}